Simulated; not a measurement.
{"formula": "InPO4", "space_group": "Pnma", "property": "phonon spectrum", "method": {"name": "harmonic phonons by finite displacements in r²SCAN", "program": "The DFT code for the forces and phonopy 4.13 for the interpolation, with our own scripts for the force constants and sums", "known_error": "In our tests of r²SCAN on insulators without moments, the highest optical frequency at Γ, without any longitudinal shift, was typically 1.3% from the measured one (91 crystals) and the entropy at 298 K 1.2% (62), with nine in ten within about 6 and 4%, but one soft polar mode was 30% too low."}, "notes": ["The force constants are from frozen waves at 8 distinct wavevectors, on a superlattice that is at least 9 Å across.", "The LO–TO splitting is from Born charges and ε∞ found by perturbation theory with r²SCAN.", "The optical frequencies at Γ are without the shift of the longitudinal modes.", "On a superlattice under 10 Å across the displacements may be off by 5% or more, since it has few of the long waves on which they rest.", "The sums over the modes are given whether or not the crystal survives to each temperature, and leave out anharmonicity and thermal expansion.", "An instability between the calculated wavevectors could be missed, as could a weak one to a uniform strain.", "The Debye temperature is that of a Debye spectrum with the same mean frequency, and can lie far from the usual one, which rests on the sound waves.", "The dispersion's lines are in the reciprocal axes of the conventional cell, and run from Γ up to the wave that doubles the primitive cell. A point with * is interpolated, which is least sure for the lowest branches, and can make a real mode imaginary. At ζ = 0 the longitudinal modes have their shift for that direction. On a superlattice under 10 Å across, a low mode with * can be off by half or more, as one was in our test of HfVGe.", "Wavevectors q are in the reciprocal axes of the conventional cell.", "The remaining notes are on the crystal's structure and ground state.", "A real form can lie above another if it is made at high pressure or temperature. DFT can also misrank two forms, as r²SCAN puts rutile above anatase, and hcp Co above bcc.", "The gap in r²SCAN is typically 20 to 30% too narrow, by our tests."], "values": {"has_imaginary_modes": false, "highest_frequency_cm-1": 1193, "optical_frequencies_at_gamma_cm-1": [62, 66, 68, 82, 121, 121, 130, 132, 141, 158, 168, 171, 172, 173, 177, 194, 218, 224, 224, 228, 237, 242, 250, 252, 256, 266, 300, 304, 327, 333, 369, 381, 385, 410, 442, 451, 455, 484, 486, 490, 498, 523, 530, 531, 531, 539, 541, 555, 559, 643, 649, 667, 671, 917, 931, 931, 932, 951, 953, 985, 1011, 1036, 1055, 1072, 1112, 1123, 1127, 1133, 1152], "highest_longitudinal_frequency_at_gamma_cm-1": 1193, "frequencies_at_zone_boundary_cm-1": {"q = (1/2, 0, 0)": [48, 48, 57, 57, 82, 82, 119, 119, 125, 125, 149, 149, 155, 155, 165, 165, 179, 179, 208, 208, 208, 208, 213, 213, 249, 249, 272, 272, 291, 291, 337, 337, 354, 354, 376, 376, 425, 425, 456, 456, 487, 487, 493, 493, 527, 527, 532, 532, 550, 550, 554, 554, 646, 646, 669, 669, 925, 925, 943, 943, 968, 968, 1014, 1014, 1047, 1047, 1117, 1117, 1127, 1127, 1145, 1145], "q = (1/2, 0, 1/2)": [59, 59, 69, 69, 92, 92, 122, 122, 148, 148, 155, 155, 166, 166, 170, 170, 189, 189, 191, 191, 220, 220, 222, 222, 256, 256, 256, 256, 275, 275, 309, 309, 315, 315, 367, 367, 439, 439, 468, 468, 487, 487, 497, 497, 524, 524, 534, 534, 550, 550, 556, 556, 650, 650, 668, 668, 921, 921, 935, 935, 983, 983, 986, 986, 1072, 1072, 1125, 1125, 1135, 1135, 1144, 1144], "q = (0, 0, 1/2)": [63, 63, 86, 86, 102, 102, 118, 118, 140, 140, 153, 153, 162, 162, 170, 170, 203, 203, 205, 205, 213, 213, 231, 231, 246, 246, 247, 247, 274, 274, 309, 309, 318, 318, 362, 362, 439, 439, 467, 467, 484, 484, 500, 500, 530, 530, 538, 538, 544, 544, 553, 553, 650, 650, 668, 668, 928, 928, 935, 935, 974, 974, 993, 993, 1069, 1069, 1125, 1125, 1135, 1135, 1145, 1145], "q = (0, 1/2, 0)": [75, 75, 80, 80, 91, 91, 118, 118, 123, 123, 137, 137, 145, 145, 154, 154, 162, 162, 206, 206, 211, 211, 244, 244, 249, 249, 265, 265, 290, 290, 309, 309, 359, 359, 394, 394, 437, 437, 442, 442, 486, 486, 494, 494, 528, 528, 532, 532, 539, 539, 552, 552, 661, 661, 678, 678, 925, 925, 931, 931, 952, 952, 1002, 1002, 1050, 1050, 1062, 1062, 1149, 1149, 1177, 1177], "q = (1/2, 1/2, 1/2)": [75, 75, 75, 75, 122, 122, 122, 122, 144, 144, 144, 144, 162, 162, 162, 162, 197, 197, 197, 197, 217, 217, 217, 217, 246, 246, 246, 246, 290, 290, 290, 290, 343, 343, 343, 343, 452, 452, 452, 452, 499, 499, 499, 499, 531, 531, 531, 531, 546, 546, 546, 546, 661, 661, 661, 661, 927, 927, 927, 927, 986, 986, 986, 986, 1086, 1086, 1086, 1086, 1148, 1148, 1148, 1148], "q = (0, 1/2, 1/2)": [78, 78, 94, 94, 102, 102, 129, 129, 147, 147, 151, 151, 163, 163, 175, 175, 176, 176, 180, 180, 223, 223, 241, 241, 244, 244, 250, 250, 277, 277, 280, 280, 348, 348, 349, 349, 444, 444, 460, 460, 492, 492, 502, 502, 533, 533, 534, 534, 544, 544, 545, 545, 658, 658, 663, 663, 925, 925, 934, 934, 973, 973, 996, 996, 1083, 1083, 1090, 1090, 1139, 1139, 1156, 1156], "q = (1/2, 1/2, 0)": [79, 79, 79, 79, 94, 94, 94, 94, 122, 122, 122, 122, 168, 168, 168, 168, 200, 200, 200, 200, 220, 220, 220, 220, 249, 249, 249, 249, 305, 305, 305, 305, 372, 372, 372, 372, 439, 439, 439, 439, 492, 492, 492, 492, 530, 530, 530, 530, 546, 546, 546, 546, 667, 667, 667, 667, 934, 934, 934, 934, 980, 980, 980, 980, 1055, 1055, 1055, 1055, 1161, 1161, 1161, 1161]}, "dispersion_cm-1": {"(ζ, 0, 0)": {"ζ = 0": [0, 0, 0, 63, 66, 68, 82, 121, 121, 130, 132, 158, 168, 170, 171, 172, 173, 177, 194, 218, 224, 224, 228, 242, 248, 250, 256, 263, 266, 300, 327, 333, 340, 369, 381, 385, 410, 442, 451, 460, 484, 486, 490, 498, 523, 530, 531, 535, 539, 552, 555, 559, 643, 649, 667, 671, 917, 931, 931, 951, 953, 985, 1011, 1021, 1036, 1055, 1112, 1123, 1127, 1130, 1133, 1152], "ζ = 1/4*": [29, 34, 59, 64, 65, 71, 87, 121, 129, 129, 136, 157, 165, 166, 169, 170, 172, 179, 194, 211, 215, 218, 226, 232, 233, 260, 264, 271, 272, 302, 333, 334, 340, 371, 373, 382, 415, 436, 453, 459, 485, 489, 489, 497, 524, 529, 530, 534, 543, 553, 554, 556, 644, 648, 668, 670, 920, 927, 936, 949, 957, 980, 1012, 1018, 1040, 1053, 1113, 1122, 1124, 1129, 1138, 1150], "ζ = 1/2": [48, 48, 57, 57, 82, 82, 119, 119, 125, 125, 149, 149, 155, 155, 165, 165, 179, 179, 208, 208, 208, 208, 213, 213, 249, 249, 272, 272, 291, 291, 337, 337, 354, 354, 376, 376, 425, 425, 456, 456, 487, 487, 493, 493, 527, 527, 532, 532, 550, 550, 554, 554, 646, 646, 669, 669, 925, 925, 943, 943, 968, 968, 1014, 1014, 1047, 1047, 1117, 1117, 1127, 1127, 1145, 1145]}, "(0, ζ, 0)": {"ζ = 0": [0, 0, 0, 62, 66, 71, 82, 121, 121, 132, 141, 141, 158, 168, 171, 173, 177, 194, 210, 218, 224, 228, 228, 237, 242, 250, 252, 256, 266, 300, 304, 327, 333, 369, 385, 410, 411, 442, 451, 455, 484, 488, 490, 498, 523, 530, 531, 531, 539, 541, 555, 559, 643, 667, 671, 689, 917, 931, 931, 932, 951, 953, 985, 1011, 1036, 1055, 1072, 1123, 1127, 1133, 1152, 1193], "ζ = 1/4*": [42, 44, 69, 70, 77, 82, 103, 116, 117, 124, 136, 141, 156, 159, 162, 167, 168, 182, 207, 209, 218, 223, 230, 245, 246, 249, 257, 268, 271, 301, 303, 318, 344, 367, 388, 401, 423, 441, 448, 450, 484, 487, 491, 496, 525, 531, 531, 531, 539, 540, 553, 554, 650, 668, 670, 686, 920, 930, 931, 931, 951, 953, 990, 1010, 1040, 1055, 1064, 1089, 1139, 1146, 1160, 1189], "ζ = 1/2": [75, 75, 80, 80, 91, 91, 118, 118, 123, 123, 137, 137, 145, 145, 154, 154, 162, 162, 206, 206, 211, 211, 244, 244, 249, 249, 265, 265, 290, 290, 309, 309, 359, 359, 394, 394, 437, 437, 442, 442, 486, 486, 494, 494, 528, 528, 532, 532, 539, 539, 552, 552, 661, 661, 678, 678, 925, 925, 931, 931, 952, 952, 1002, 1002, 1050, 1050, 1062, 1062, 1149, 1149, 1177, 1177]}, "(0, 0, ζ)": {"ζ = 0": [0, 0, 0, 62, 66, 68, 82, 121, 128, 130, 132, 141, 158, 171, 172, 172, 173, 177, 198, 218, 224, 224, 237, 242, 250, 252, 256, 266, 270, 300, 304, 327, 342, 369, 381, 385, 410, 442, 455, 459, 484, 486, 490, 498, 523, 531, 531, 539, 541, 553, 555, 559, 643, 649, 667, 671, 917, 931, 932, 949, 951, 953, 1003, 1011, 1036, 1072, 1112, 1123, 1127, 1133, 1152, 1155], "ζ = 1/4*": [51, 58, 67, 68, 85, 85, 110, 117, 123, 137, 142, 150, 151, 162, 170, 175, 186, 192, 205, 215, 215, 223, 234, 242, 247, 252, 252, 261, 271, 276, 314, 321, 322, 337, 366, 381, 424, 444, 460, 462, 484, 486, 494, 501, 526, 527, 532, 540, 543, 551, 553, 557, 644, 657, 657, 675, 922, 928, 934, 943, 960, 971, 997, 1005, 1052, 1066, 1116, 1127, 1132, 1133, 1145, 1153], "ζ = 1/2": [63, 63, 86, 86, 102, 102, 118, 118, 140, 140, 153, 153, 162, 162, 170, 170, 203, 203, 205, 205, 213, 213, 231, 231, 246, 246, 247, 247, 274, 274, 309, 309, 318, 318, 362, 362, 439, 439, 467, 467, 484, 484, 500, 500, 530, 530, 538, 538, 544, 544, 553, 553, 650, 650, 668, 668, 928, 928, 935, 935, 974, 974, 993, 993, 1069, 1069, 1125, 1125, 1135, 1135, 1145, 1145]}}, "density_of_states": {"bin_width_cm-1": 100, "percent_of_modes": [8, 18, 16, 8, 10, 12, 6, 0, 0, 10, 5, 7]}, "mean_frequency_cm-1": 479, "mean_frequency_by_element_cm-1": {"In": 163, "P": 645, "O": 516}, "debye_temperature_of_the_mean_frequency_K": 919, "widest_gap_cm-1": 228, "branch_groups": [{"branches": 40, "range_cm-1": [0, 468], "kinetic_energy_percent": {"O": 61, "In": 29}}, {"branches": 4, "range_cm-1": [484, 503], "kinetic_energy_percent": {"O": 95}}, {"branches": 8, "range_cm-1": [519, 559], "kinetic_energy_percent": {"O": 70, "P": 28}}, {"branches": 4, "range_cm-1": [642, 689], "kinetic_energy_percent": {"O": 76, "P": 22}}, {"branches": 8, "range_cm-1": [917, 1021], "kinetic_energy_percent": {"O": 74, "P": 26}}, {"branches": 8, "range_cm-1": [1036, 1193], "kinetic_energy_percent": {"O": 67, "P": 33}}], "zero_point_energy_meV_per_atom": 89.1, "vibrational_free_energy_meV_per_atom": {"50 K": 89, "100 K": 87, "200 K": 79, "298 K": 65, "600 K": -12, "1000 K": -165}, "vibrational_entropy_J_per_K_mol_atoms": {"50 K": 1.2, "100 K": 4.5, "200 K": 11.3, "298 K": 17.2, "600 K": 30.7, "1000 K": 42.3}, "isochoric_heat_capacity_J_per_K_mol_atoms": {"50 K": 2.7, "100 K": 7.0, "200 K": 12.9, "298 K": 16.5, "600 K": 21.6, "1000 K": 23.6}, "isochoric_specific_heat_at_298_K_J_per_g_K": 0.471, "mean_on_site_force_constant_N_per_m": {"In": 268, "P": 1002, "O": 349}, "rms_displacement_along_one_axis_at_298_K_Å": {"In": 0.078, "P": 0.067, "O": 0.09}, "rms_displacement_along_one_axis_at_0_K_Å": {"In": 0.036, "P": 0.039, "O": 0.057}, "rms_displacement_by_axis_at_298_K_Å": {"In": {"a": 0.083, "b": 0.066, "c": 0.085}, "P": {"a": 0.063, "b": 0.07, "c": 0.066}, "O": {"a": 0.092, "b": 0.085, "c": 0.092}}}, "structure": {"cell": {"a": 8.926, "b": 6.923, "c": 4.829}, "sites": [["In", "4a", 0, 0, 0], ["P", "4c", 0.1774, 0.25, 0.4822], ["O", "4c", 0.1219, 0.25, 0.7877], ["O", "4c", 0.3527, 0.25, 0.4611], ["O", "8d", 0.1256, 0.0639, 0.3459]], "relaxed_in": "r²SCAN", "starting_structure": "a calculated one from the Materials Project"}, "ground_state": {"method": "r²SCAN", "program": "dft", "energy_above_hull_meV_per_atom": 6, "magnetic_order": "none"}, "notes_on_the_results": {"notes": ["The zone's boundary is listed only where a wave doubles the cell. The softest mode there has 53% of its kinetic energy on In, 33% on O and 14% on P, and moves the atoms mostly along c. O moves furthest.", "The remaining notes are on the crystal's structure and ground state.", "The crystal lies 6 meV per atom above another structure of this formula, a measured one (COD 2310636) in space group Cmcm."]}, "run_times": {"this_property": ["r²SCAN single point, 25 runs (24 atoms, 32 k-points): 18 to 30 s each on 4 vCPUs (AMD EPYC), summing to 10 min.", "r²SCAN single point, 72 runs (48 atoms, 16 k-points): 11 to 23 s each on 16 vCPUs (AMD EPYC), summing to 20 min.", "r²SCAN DFPT permittivity and Born charges with their ground state (24 atoms, 36 k-points, further k-points of its own for the field's response): 22 s on 16 vCPUs (AMD EPYC).", "phonopy, phonon spectrum and thermal properties from given force constants (24 atoms): 6 s on 4 vCPUs (AMD EPYC).", "phonopy, phonon density of states from given force constants (24 atoms): 3 s on 4 vCPUs (AMD EPYC).", "phonopy, phonon dispersion from given force constants (24 atoms): 2 s on 4 vCPUs (AMD EPYC).", "Together these used 6.0 vCPU-hours."]}}